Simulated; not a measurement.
{"material": "amorphous SiO₂/largely crystalline HfO₂ with an oxide layer of 75% Ce and 25% Tc", "family": "dipole layers between amorphous silica and largely crystalline hafnia", "design": {"dopant": "Ce", "codopant": "Tc", "share": 25}, "added_cations_1e14_per_cm2": {"Ce": 5.44, "Tc": 1.81}, "method": "Learned potentials made this structure. NEP89 quenched the two films, and PET-MAD relaxed them, and then, with every mass set to 25 u, melted the middle of the stack at 5000 K, held it at 3200 K for 4.5 ps, cooled it to 1400 K in 9 ps and then to 100 K, and relaxed it. r²SCAN at 500 eV (PAW, Γ point, dipole correction) then relaxed it for up to 12 steps, towards 0.12 eV/Å. Atoms tagged 0 stayed where the potentials put them, and those tagged 2 moved as one body. The undoped stacks' and crystalline oxides' values were calculated beforehand in the DFT code, with the same PAW files. A threshold shift is the vacuum step of a blank, which is the same stack with a layer of HfO₂, less this stack's. In trials with Tc alone, no chain of bonds joined the silica to the hafnia in 8 of 11 cells. The shift of such a cell is that of two separate faces with the oxide between them, and not of a bonded gate stack.", "check_against_measurements": "This method missed its check: for six elements, differences between mean shifts were 0.32 V off, where 0.25 was allowed and predicting no change gives 0.44. That supports a large change's direction, and not its size. The other quantities are unchecked. No measured shift was compared for Ce. No measured shift was compared for Tc.", "limits": "There is no silicon channel, gate metal or fixed charge, and the layer was put at the interface by hand. The potentials have no explicit long-range electrostatics. PET-MAD's energies favour large dipoles more than r²SCAN's do, so it probably exaggerates differences between layers. The slab's free faces can set its gap. The melt's height is fixed by an assumed volume for each oxide, which the added thickness mostly repeats.", "note": "This is one small glass. Its step scatters from glass to glass by 0.6 to 1.2 V, depending on the layer, so only the mean of many is a prediction. A state's shares are as the DFT code divides it among the atoms, and another division would give other shares.", "zero_of_the_shifts": "The blank only adds HfO₂ to HfO₂, which should shift nothing, yet its vacuum step lies 0.26 ± 0.05 V from that of the stack with no layer, for an unknown cause. So the zero of these shifts is unsure by about that much, and those from the blank were mostly more negative than the measured ones.", "threshold_shift_of_all_cells_V": {"mean": -0.52, "standard_error": 0.061, "cells": 114, "mean_from_the_stack_with_no_layer": -0.253}, "r2SCAN": {"vacuum_step_hafnia_less_silica_eV": -1.364, "slab_gap_eV": 1.321, "highest_filled_state_shares": {"Si": 0.0, "O": 0.94, "Hf": 0.04, "Tc": 0.0, "Ce": 0.01}, "lowest_empty_state_shares": {"Si": 0.0, "O": 0.03, "Hf": 0.0, "Tc": 0.0, "Ce": 0.97}, "threshold_shift_V": 0.743, "largest_force_left_eV_per_angstrom": 1.04, "dopants": {"Ce": {"effective_coordination_number": 4.87, "oxygen_bond_angstrom": 2.215, "share_of_its_oxygens_on_Si": 0.35, "share_of_its_oxygens_on_Hf": 0.71}, "Tc": {"effective_coordination_number": 4.27, "oxygen_bond_angstrom": 1.76, "share_of_its_oxygens_on_Si": 0.11, "share_of_its_oxygens_on_Hf": 0.44}}, "Si_O_Si_bridges": 39, "oxygens_on_one_Si": 19, "O_O_bonds": 0}, "structure_from_the_learned_potentials": {"cell_angstrom": [10.5, 10.5, 31.0], "elements": "Si O O Si Si O O O O Si O O O Si O Si O Si O O O O Si O Si Si Si Si O O Si O O O Si Si Si Si O O O O Si O O O Si O O O O O O O O Si O O O O O O O O O Si O Si O Si O Si O O O Hf O O Hf O Hf Hf Hf O O Hf Hf O Hf O O O Hf O Hf O O O O O Hf Hf O O Hf O Hf O O O O O O Hf Hf O O Hf O O O O O Hf O Hf O O O Hf O Hf O O O Hf Hf O O Hf O O O O O Tc O O Ce O Tc Ce Ce Ce O O Ce O O O O O Ce O O O O O O O O", "tags": "011110101110101011011100011100110011010010000101001111111101111000100001212211212121211222211211112122212211112111122122121122222212211212112121111111111111111111111111111", "positions_angstrom": [[6.169, 8.598, 8.802], [9.68, 0.745, 13.023], [9.896, 3.207, 9.993], [8.446, 0.952, 11.94], [2.575, 0.914, 18.222], [3.147, 6.063, 7.043], [3.012, 2.827, 9.711], [7.966, 6.501, 6.3], [5.364, 8.28, 10.16], [7.298, 6.401, 12.015], [0.193, 5.848, 14.247], [3.481, 0.656, 8.463], [9.29, 6.269, 18.741], [1.668, 5.991, 7.733], [5.639, 6.208, 11.68], [1.436, 3.488, 6.434], [6.676, 8.032, 12.646], [9.751, 10.265, 14.331], [7.749, 8.847, 8.994], [2.09, 8.158, 11.284], [4.882, 1.123, 10.498], [2.102, 6.052, 16.106], [9.06, 3.06, 6.78], [9.16, 4.525, 7.424], [2.323, 1.757, 8.65], [6.7, 3.626, 11.855], [4.127, 2.531, 10.88], [1.032, 7.34, 10.412], [2.502, 4.258, 5.421], [5.231, 5.897, 5.643], [8.868, 7.897, 9.68], [7.928, 2.532, 11.982], [0.892, 1.212, 9.172], [1.892, 6.64, 9.213], [5.351, 7.802, 11.686], [8.438, 0.662, 16.787], [6.396, 6.218, 6.787], [2.624, 8.46, 12.76], [6.425, 4.864, 7.724], [9.197, 1.808, 7.813], [7.393, 5.333, 20.69], [5.918, 7.503, 7.643], [6.14, 3.351, 7.147], [2.119, 2.193, 7.098], [5.834, 2.175, 8.217], [3.394, 2.623, 12.298], [3.899, 4.96, 6.07], [8.169, 6.01, 13.32], [10.445, 3.09, 5.839], [4.702, 3.563, 6.398], [0.46, 10.404, 15.45], [6.601, 2.929, 19.581], [0.415, 6.086, 11.223], [0.785, 3.081, 12.62], [5.429, 3.497, 10.881], [2.233, 3.131, 13.327], [5.214, 1.802, 14.493], [9.013, 0.788, 10.391], [7.493, 2.953, 6.265], [7.602, 4.85, 11.279], [8.228, 7.213, 10.96], [10.365, 8.431, 10.027], [2.356, 2.136, 14.595], [9.209, 6.753, 8.631], [0.376, 6.528, 6.812], [5.028, 0.92, 8.881], [7.194, 0.114, 12.5], [9.854, 1.72, 9.295], [5.696, 10.062, 8.381], [9.309, 6.097, 7.182], [1.32, 4.409, 7.794], [1.785, 5.948, 14.52], [7.403, 10.128, 23.761], [4.786, 6.277, 21.291], [2.15, 2.392, 25.527], [5.654, 3.764, 24.052], [0.849, 6.2, 20.072], [7.376, 3.419, 15.573], [3.905, 6.347, 25.154], [5.282, 2.99, 16.884], [2.153, 3.762, 24.054], [2.585, 0.248, 15.014], [9.152, 9.014, 24.054], [2.33, 8.352, 21.78], [5.656, 5.202, 25.578], [7.42, 2.451, 21.382], [0.3, 2.743, 18.107], [7.402, 7.602, 23.57], [0.405, 6.349, 25.154], [0.4, 7.601, 23.57], [9.153, 7.643, 25.528], [6.721, 0.644, 21.057], [9.106, 6.997, 14.774], [5.655, 10.452, 25.577], [7.375, 3.15, 17.705], [2.506, 10.281, 17.036], [4.591, 4.68, 15.245], [9.186, 3.584, 21.901], [2.15, 7.642, 25.529], [0.588, 3.329, 20.006], [2.152, 9.013, 24.056], [7.405, 6.349, 25.154], [3.898, 7.601, 23.571], [9.016, 9.974, 17.718], [0.403, 1.099, 25.152], [0.403, 10.126, 23.764], [9.682, 4.904, 20.278], [9.005, 3.636, 18.773], [2.005, 0.814, 21.498], [2.475, 4.659, 13.795], [0.399, 2.35, 23.568], [8.503, 5.744, 16.258], [9.428, 6.392, 21.693], [5.523, 4.706, 19.901], [7.592, 7.117, 21.528], [9.153, 10.452, 25.578], [3.897, 2.35, 23.568], [0.547, 2.088, 21.555], [0.405, 4.878, 23.765], [2.154, 10.451, 25.578], [2.152, 3.381, 22.013], [5.65, 2.394, 25.523], [6.576, 5.029, 18.097], [0.657, 6.456, 17.785], [2.156, 5.201, 25.579], [3.904, 1.1, 25.152], [9.15, 2.394, 25.523], [3.904, 4.877, 23.764], [5.651, 7.643, 25.526], [9.154, 3.764, 24.052], [9.001, 8.811, 21.89], [7.404, 1.1, 25.151], [3.902, 10.126, 23.764], [9.246, 1.254, 20.873], [2.403, 2.362, 17.49], [5.653, 9.014, 24.053], [0.552, 9.431, 17.625], [7.399, 2.353, 23.567], [0.95, 0.794, 18.675], [0.354, 7.794, 21.179], [9.154, 5.202, 25.578], [1.73, 7.999, 18.217], [7.404, 4.879, 23.762], [1.053, 4.488, 17.679], [7.27, 8.072, 19.804], [5.684, 3.328, 15.09], [9.347, 2.018, 16.864], [4.035, 8.292, 19.708], [3.43, 4.422, 17.377], [10.16, 7.8, 16.602], [4.071, 7.885, 21.31], [9.888, 4.375, 11.762], [3.764, 2.018, 21.192], [7.592, 6.925, 17.588], [7.07, 1.104, 17.484], [4.227, 5.77, 18.59], [6.317, 9.595, 14.257], [7.27, 8.046, 15.576], [8.36, 0.206, 15.216], [10.349, 8.994, 19.676], [5.502, 8.772, 21.898], [4.245, 8.57, 12.548], [8.281, 10.05, 20.043], [5.666, 3.504, 21.884], [4.44, 9.932, 15.002], [3.665, 0.756, 19.342], [2.365, 7.272, 13.795], [3.914, 3.512, 19.664], [2.107, 9.853, 13.336], [6.151, 3.899, 13.342], [9.531, 8.751, 13.893]]}, "structure_after_r2SCAN": {"cell_angstrom": [10.5, 10.5, 31.0], "elements": "Si O O Si Si O O O O Si O O O Si O Si O Si O O O O Si O Si Si Si Si O O Si O O O Si Si Si Si O O O O Si O O O Si O O O O O O O O Si O O O O O O O O O Si O Si O Si O Si O O O Hf O O Hf O Hf Hf Hf O O Hf Hf O Hf O O O Hf O Hf O O O O O Hf Hf O O Hf O Hf O O O O O O Hf Hf O O Hf O O O O O Hf O Hf O O O Hf O Hf O O O Hf Hf O O Hf O O O O O Tc O O Ce O Tc Ce Ce Ce O O Ce O O O O O Ce O O O O O O O O", "tags": "011110101110101011011100011100110011010010000101001111111101111000100001212211212121211222211211112122212211112111122122121122222212211212112121111111111111111111111111111", "positions_angstrom": [[6.169, 8.598, 8.802], [9.735, 0.752, 12.974], [9.903, 3.209, 9.974], [8.493, 0.991, 11.917], [2.763, 1.051, 18.178], [3.147, 6.063, 7.043], [3.036, 2.854, 9.681], [7.966, 6.501, 6.3], [5.39, 8.27, 10.168], [7.35, 6.468, 12.055], [0.186, 5.951, 14.311], [3.481, 0.656, 8.463], [9.526, 6.461, 18.799], [1.668, 5.991, 7.733], [5.691, 6.249, 11.74], [1.436, 3.488, 6.434], [6.716, 8.105, 12.652], [9.758, 10.351, 14.339], [7.749, 8.847, 8.994], [2.137, 8.275, 11.198], [4.882, 1.158, 10.497], [2.15, 6.218, 16.045], [9.06, 3.06, 6.78], [9.16, 4.525, 7.424], [2.323, 1.757, 8.65], [6.781, 3.655, 11.782], [4.186, 2.609, 10.826], [1.063, 7.396, 10.398], [2.502, 4.258, 5.421], [5.231, 5.897, 5.643], [8.886, 7.914, 9.673], [8.031, 2.587, 11.915], [0.892, 1.212, 9.172], [1.892, 6.64, 9.213], [5.393, 7.842, 11.705], [8.717, 1.148, 16.739], [6.396, 6.218, 6.787], [2.65, 8.582, 12.679], [6.425, 4.864, 7.724], [9.197, 1.808, 7.813], [6.442, 6.181, 21.196], [5.918, 7.503, 7.643], [6.14, 3.351, 7.147], [2.119, 2.193, 7.098], [5.834, 2.175, 8.217], [3.515, 2.806, 12.268], [3.899, 4.96, 6.07], [8.122, 6.076, 13.419], [10.445, 3.09, 5.839], [4.702, 3.563, 6.398], [0.552, 10.413, 15.372], [6.995, 3.557, 19.639], [0.482, 6.187, 11.299], [0.885, 3.134, 12.564], [5.532, 3.528, 10.78], [2.322, 3.249, 13.286], [5.376, 1.831, 14.783], [9.018, 0.778, 10.369], [7.493, 2.953, 6.265], [7.675, 4.924, 11.31], [8.306, 7.263, 11.004], [10.387, 8.462, 9.978], [2.479, 2.249, 14.549], [9.209, 6.753, 8.631], [0.376, 6.528, 6.812], [5.028, 0.92, 8.881], [7.207, 0.215, 12.48], [9.854, 1.72, 9.295], [5.696, 10.062, 8.381], [9.309, 6.097, 7.182], [1.32, 4.409, 7.794], [1.785, 6.086, 14.47], [7.422, 10.398, 23.817], [3.944, 6.378, 21.31], [2.168, 2.662, 25.582], [5.672, 4.034, 24.107], [1.068, 6.489, 20.221], [7.595, 3.561, 15.459], [3.924, 6.618, 25.21], [5.605, 3.443, 16.969], [2.171, 4.032, 24.109], [2.662, 0.345, 14.932], [9.171, 9.284, 24.11], [2.279, 8.676, 21.848], [5.674, 5.472, 25.633], [7.476, 2.739, 21.434], [0.602, 2.94, 18.085], [7.42, 7.872, 23.626], [0.424, 6.619, 25.21], [0.419, 7.871, 23.625], [9.171, 7.914, 25.583], [6.714, 0.983, 20.95], [9.082, 7.022, 14.861], [5.673, 10.722, 25.632], [7.682, 3.952, 17.608], [2.615, 10.449, 16.966], [4.657, 4.707, 15.095], [9.218, 3.955, 21.881], [2.168, 7.912, 25.585], [0.784, 3.388, 20.04], [2.171, 9.283, 24.111], [7.423, 6.619, 25.209], [3.916, 7.871, 23.626], [9.127, 10.339, 17.652], [0.422, 1.37, 25.207], [0.421, 10.397, 23.819], [10.073, 5.105, 20.286], [9.385, 3.953, 18.64], [2.089, 0.991, 21.567], [2.474, 4.791, 13.764], [0.418, 2.621, 23.623], [8.489, 5.783, 16.434], [9.307, 6.677, 21.46], [5.511, 4.972, 19.923], [7.569, 7.671, 21.576], [9.171, 10.722, 25.633], [3.915, 2.621, 23.624], [0.655, 2.252, 21.648], [0.423, 5.148, 23.82], [2.172, 10.721, 25.634], [2.17, 3.61, 22.08], [5.669, 2.664, 25.578], [6.708, 5.615, 18.29], [0.848, 6.678, 17.788], [2.174, 5.471, 25.635], [3.922, 1.37, 25.208], [9.169, 2.664, 25.579], [3.922, 5.147, 23.82], [5.669, 7.913, 25.581], [9.172, 4.035, 24.107], [9.096, 9.21, 21.938], [7.422, 1.37, 25.206], [3.921, 10.397, 23.82], [9.292, 1.559, 20.979], [2.645, 2.51, 17.438], [5.671, 9.285, 24.109], [0.632, 9.664, 17.582], [7.417, 2.623, 23.623], [1.143, 0.961, 18.66], [0.29, 8.086, 21.196], [9.173, 5.472, 25.633], [1.844, 8.258, 18.165], [7.422, 5.15, 23.817], [1.387, 4.738, 17.882], [7.441, 8.515, 19.723], [5.872, 3.441, 15.088], [9.922, 2.251, 16.61], [4.026, 8.523, 19.787], [3.576, 4.604, 17.237], [10.151, 7.934, 16.678], [3.936, 8.075, 21.382], [9.964, 4.407, 11.707], [3.865, 2.22, 21.229], [7.857, 7.393, 17.717], [7.535, 1.825, 17.585], [4.204, 5.926, 18.526], [6.441, 9.683, 14.278], [7.361, 8.181, 15.671], [8.446, 0.487, 15.234], [10.381, 9.207, 19.625], [5.528, 8.79, 21.93], [4.273, 8.61, 12.531], [8.369, 10.483, 19.943], [5.682, 3.672, 21.906], [4.484, 9.966, 14.891], [3.814, 0.9, 19.33], [2.304, 7.422, 13.727], [4.02, 3.633, 19.693], [2.177, 10.004, 13.228], [6.216, 3.822, 13.276], [9.377, 8.836, 13.987]]}, "run_times": ["melt and quench of 2 cells with the learned potential PET-MAD, 64 runs (171 atoms): 2,659 to 7,281 s each on 4 vCPUs (AMD EPYC, Intel Xeon).", "r²SCAN relaxation, 127 runs (171 atoms): 703 to 15,956 s each on 16 vCPUs (AMD EPYC, Intel Xeon).", "HSE06 single point, 4 runs (171 atoms): 905 to 3,491 s each on 16 vCPUs (AMD EPYC, Intel Xeon).", "r²SCAN relaxation, with no result as it passed its time limit: 21,604 s on 16 vCPUs (AMD EPYC)."]}